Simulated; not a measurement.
{"material": "amorphous SiO₂/largely crystalline HfO₂ with an oxide layer of 75% Zr and 25% Sn", "family": "dipole layers between amorphous silica and largely crystalline hafnia", "design": {"dopant": "Zr", "codopant": "Sn", "share": 25}, "added_cations_1e14_per_cm2": {"Sn": 1.81, "Zr": 5.44}, "method": "Learned potentials made this structure. NEP89 quenched the two films, and PET-MAD relaxed them, and then, with every mass set to 25 u, melted the middle of the stack at 5000 K, held it at 3200 K for 4.5 ps, cooled it to 1400 K in 9 ps and then to 100 K, and relaxed it. r²SCAN at 500 eV (PAW, Γ point, dipole correction) then relaxed it for up to 12 steps, towards 0.12 eV/Å. Atoms tagged 0 stayed where the potentials put them, and those tagged 2 moved as one body. The undoped stacks' and crystalline oxides' values were calculated beforehand in the DFT code, with the same PAW files. A threshold shift is the vacuum step of a blank, which is the same stack with a layer of HfO₂, less this stack's.", "check_against_measurements": "This method missed its check: for six elements, differences between mean shifts were 0.32 V off, where 0.25 was allowed and predicting no change gives 0.44. That supports a large change's direction, and not its size. The other quantities are unchecked. No measured shift was compared for Sn. No measured shift was compared for Zr.", "limits": "There is no silicon channel, gate metal or fixed charge, and the layer was put at the interface by hand. The potentials have no explicit long-range electrostatics. PET-MAD's energies favour large dipoles more than r²SCAN's do, so it probably exaggerates differences between layers. The slab's free faces can set its gap. The melt's height is fixed by an assumed volume for each oxide, which the added thickness mostly repeats.", "note": "This is one small glass. Its step scatters from glass to glass by 0.6 to 1.2 V, depending on the layer, so only the mean of many is a prediction. A state's shares are as the DFT code divides it among the atoms, and another division would give other shares.", "zero_of_the_shifts": "The blank only adds HfO₂ to HfO₂, which should shift nothing, yet its vacuum step lies 0.26 ± 0.05 V from that of the stack with no layer, for an unknown cause. So the zero of these shifts is unsure by about that much, and those from the blank were mostly more negative than the measured ones. This layer's mean shift is negative from the blank and positive from the stack with no layer, so the calculation doesn't show which way it moves a threshold.", "threshold_shift_of_all_cells_V": {"mean": -0.15, "standard_error": 0.069, "cells": 124, "mean_from_the_stack_with_no_layer": 0.107}, "r2SCAN": {"vacuum_step_hafnia_less_silica_eV": -1.015, "slab_gap_eV": 3.927, "highest_filled_state_shares": {"O": 0.95, "Si": 0.0, "Hf": 0.05, "Zr": 0.0, "Sn": 0.01}, "lowest_empty_state_shares": {"O": 0.49, "Si": 0.01, "Hf": 0.26, "Zr": 0.09, "Sn": 0.16}, "threshold_shift_V": -0.661, "largest_force_left_eV_per_angstrom": 0.096, "dopants": {"Sn": {"effective_coordination_number": 5.52, "oxygen_bond_angstrom": 2.044, "share_of_its_oxygens_on_Si": 0.0, "share_of_its_oxygens_on_Hf": 1.0}, "Zr": {"effective_coordination_number": 4.47, "oxygen_bond_angstrom": 2.028, "share_of_its_oxygens_on_Si": 0.36, "share_of_its_oxygens_on_Hf": 0.55}}, "Si_O_Si_bridges": 43, "oxygens_on_one_Si": 10, "O_O_bonds": 0}, "structure_from_the_learned_potentials": {"cell_angstrom": [10.5, 10.5, 29.0], "elements": "O O O O Si O O Si Si Si O O Si O O O O Si Si O O O O O Si Si O Si O O O O O Si Si Si O Si Si Si Si O O O O O O Si O O O O O O O O O O Si Si Si O O Si O O Si O O O Si O O O Hf O O Hf O O O Hf O O Hf O Hf Hf O O O O Hf Hf Hf O O O Hf Hf O O O O O O O Hf Hf Hf Hf O O Hf Hf O O O O Hf O O Hf Hf O Hf O Hf O O O Hf O O O O O O Hf O O O O O O Zr O O O Sn Zr O Zr O O O O O O O O O Zr Zr Zr Sn O O", "tags": "010010111110011101101110100110101000000001110010011010100001000001101110212112121222212221121112211222222211111112221111121121121212121222221211111111111111111111111111", "positions_angstrom": [[6.782, 2.084, 7.426], [9.36, 8.668, 10.696], [2.41, 1.189, 8.223], [6.141, 0.869, 5.186], [9.471, 6.168, 13.805], [6.708, 7.78, 6.455], [7.805, 3.197, 12.709], [10.378, 0.999, 11.438], [10.309, 4.919, 9.718], [5.334, 8.7, 12.84], [2.463, 3.106, 12.514], [4.824, 8.987, 5.307], [7.979, 6.825, 6.873], [5.125, 2.126, 11.981], [4.96, 6.173, 9.526], [1.173, 4.448, 10.46], [10.348, 5.186, 8.108], [2.39, 0.396, 9.651], [8.74, 7.437, 9.814], [9.706, 1.882, 7.828], [1.317, 0.956, 10.707], [9.251, 7.741, 13.232], [9.868, 6.372, 10.237], [5.014, 4.557, 7.623], [5.166, 0.81, 11.071], [10.426, 5.354, 6.493], [1.465, 5.712, 6.041], [9.184, 3.622, 11.993], [2.121, 9.346, 9.261], [2.702, 5.34, 8.318], [9.169, 3.92, 10.371], [10.083, 3.88, 5.936], [10.195, 2.38, 12.24], [9.359, 0.531, 8.663], [7.016, 2.098, 5.813], [4.957, 0.007, 5.914], [5.346, 5.989, 5.364], [6.513, 0.741, 8.283], [1.21, 9.049, 7.946], [5.143, 7.518, 5.974], [9.977, 2.309, 6.282], [7.284, 7.093, 10.406], [10.164, 10.26, 12.472], [8.05, 6.053, 14.596], [9.336, 6.486, 5.997], [7.905, 10.429, 8.302], [3.77, 0.491, 10.398], [2.366, 6.455, 7.191], [0.948, 1.643, 5.947], [5.48, 10.123, 12.104], [6.176, 1.04, 9.831], [7.331, 5.355, 7.062], [1.126, 8.091, 12.411], [8.602, 1.874, 5.473], [3.708, 4.02, 10.263], [1.222, 7.476, 7.737], [6.362, 3.542, 5.413], [3.753, 7.246, 6.837], [2.174, 0.802, 6.627], [5.846, 6.518, 10.82], [5.979, 4.816, 6.343], [10.334, 9.829, 8.222], [5.356, 10.391, 7.512], [4.13, 4.898, 8.94], [1.809, 9.721, 6.599], [2.718, 5.661, 12.304], [2.495, 4.292, 11.401], [3.577, 0.885, 5.807], [9.321, 0.925, 10.218], [4.55, 3.853, 14.329], [10.13, 8.662, 12.155], [8.545, 7.534, 8.192], [7.722, 5.685, 21.987], [9.882, 6.756, 20.115], [2.47, 6.804, 22.284], [2.48, 9.377, 19.965], [8.008, 8.719, 18.705], [9.472, 1.553, 22.285], [1.17, 1.054, 17.823], [7.72, 8.212, 21.795], [9.524, 4.233, 20.273], [4.22, 4.221, 23.384], [4.212, 2.964, 21.801], [5.97, 8.177, 23.747], [2.47, 1.556, 22.285], [6.03, 6.175, 16.55], [5.972, 6.803, 22.279], [4.219, 9.47, 23.382], [2.473, 5.37, 23.814], [9.451, 0.599, 20.108], [5.979, 6.387, 20.149], [0.717, 8.211, 21.798], [7.524, 10.434, 19.663], [1.008, 5.04, 16.318], [4.203, 5.274, 19.711], [5.973, 5.369, 23.807], [0.718, 2.962, 21.803], [6.15, 8.789, 16.439], [7.856, 8.344, 15.287], [5.971, 1.554, 22.284], [9.471, 2.926, 23.755], [2.468, 8.178, 23.753], [5.97, 0.118, 23.81], [2.471, 0.12, 23.811], [4.22, 0.439, 21.992], [7.72, 2.961, 21.8], [5.77, 3.878, 19.608], [0.713, 5.072, 19.816], [7.655, 4.717, 19.938], [2.485, 2.748, 18.367], [4.219, 0.07, 19.555], [6.218, 3.612, 16.367], [9.303, 9.685, 15.607], [0.72, 9.466, 23.382], [7.721, 9.466, 23.381], [9.471, 0.116, 23.812], [5.922, 1.162, 20.214], [0.499, 9.056, 18.254], [8.911, 7.131, 16.552], [0.833, 0.122, 19.623], [6.637, 8.576, 13.74], [7.721, 0.436, 21.993], [6.205, 7.591, 18.269], [7.868, 5.031, 16.632], [9.47, 8.175, 23.75], [2.439, 7.932, 18.569], [2.429, 1.402, 20.054], [7.722, 4.22, 23.38], [3.668, 9.47, 17.765], [9.469, 5.369, 23.809], [5.707, 9.212, 19.46], [0.721, 4.218, 23.387], [4.192, 6.886, 18.322], [5.969, 2.929, 23.752], [2.357, 3.466, 15.963], [0.721, 0.435, 21.992], [0.722, 5.684, 21.994], [2.469, 2.928, 23.757], [9.472, 6.802, 22.28], [4.212, 8.214, 21.798], [2.09, 9.001, 15.689], [4.219, 5.687, 21.992], [9.687, 4.456, 16.032], [0.473, 6.263, 14.535], [7.282, 0.886, 17.998], [4.502, 4.922, 16.087], [5.059, 7.615, 11.69], [3.852, 4.297, 17.878], [2.426, 6.58, 20.134], [6.191, 2.52, 18.1], [0.635, 10.332, 16.103], [4.309, 1.628, 18.153], [5.908, 3.649, 12.841], [1.223, 1.175, 14.813], [4.024, 8.461, 13.862], [0.868, 3.94, 18.091], [2.877, 6.088, 15.464], [0.936, 6.472, 17.904], [7.929, 3.644, 18.223], [9.681, 4.996, 12.717], [2.539, 4.046, 19.985], [7.819, 6.128, 18.452], [4.132, 9.524, 15.773], [2.798, 2.301, 14.357], [2.303, 7.045, 13.652], [9.576, 7.56, 18.357], [4.042, 0.801, 15.03], [6.016, 5.212, 11.737]]}, "structure_after_r2SCAN": {"cell_angstrom": [10.5, 10.5, 29.0], "elements": "O O O O Si O O Si Si Si O O Si O O O O Si Si O O O O O Si Si O Si O O O O O Si Si Si O Si Si Si Si O O O O O O Si O O O O O O O O O O Si Si Si O O Si O O Si O O O Si O O O Hf O O Hf O O O Hf O O Hf O Hf Hf O O O O Hf Hf Hf O O O Hf Hf O O O O O O O Hf Hf Hf Hf O O Hf Hf O O O O Hf O O Hf Hf O Hf O Hf O O O Hf O O O O O O Hf O O O O O O Zr O O O Sn Zr O Zr O O O O O O O O O Zr Zr Zr Sn O O", "tags": "010010111110011101101110100110101000000001110010011010100001000001101110212112121222212221121112211222222211111112221111121121121212121222221211111111111111111111111111", "positions_angstrom": [[6.782, 2.084, 7.426], [9.386, 8.709, 10.61], [2.41, 1.189, 8.223], [6.141, 0.869, 5.186], [9.609, 6.167, 13.672], [6.708, 7.78, 6.455], [7.884, 3.257, 12.658], [10.406, 1.02, 11.41], [10.312, 4.93, 9.7], [5.418, 8.806, 12.632], [2.464, 3.193, 12.413], [4.824, 8.987, 5.307], [7.979, 6.825, 6.873], [5.109, 2.275, 11.951], [4.967, 6.175, 9.484], [1.194, 4.45, 10.375], [10.348, 5.186, 8.108], [2.419, 0.39, 9.643], [8.753, 7.449, 9.798], [9.706, 1.882, 7.828], [1.335, 0.96, 10.674], [9.364, 7.769, 13.113], [9.874, 6.382, 10.23], [5.014, 4.557, 7.623], [5.178, 0.951, 11.047], [10.426, 5.354, 6.493], [1.465, 5.712, 6.041], [9.269, 3.637, 11.947], [2.146, 9.344, 9.247], [2.702, 5.34, 8.318], [9.186, 3.915, 10.326], [10.083, 3.88, 5.936], [10.255, 2.39, 12.217], [9.359, 0.531, 8.663], [7.016, 2.098, 5.813], [4.957, 0.007, 5.914], [5.346, 5.989, 5.364], [6.513, 0.741, 8.283], [1.21, 9.049, 7.946], [5.143, 7.518, 5.974], [9.977, 2.309, 6.282], [7.3, 7.119, 10.388], [10.175, 10.28, 12.424], [8.108, 6.022, 14.285], [9.336, 6.486, 5.997], [7.905, 10.429, 8.302], [3.788, 0.516, 10.416], [2.366, 6.455, 7.191], [0.948, 1.643, 5.947], [5.601, 10.292, 12.065], [6.172, 1.153, 9.798], [7.331, 5.355, 7.062], [1.223, 8.201, 12.18], [8.602, 1.874, 5.473], [3.74, 3.968, 10.201], [1.222, 7.476, 7.737], [6.362, 3.542, 5.413], [3.753, 7.246, 6.837], [2.174, 0.802, 6.627], [5.829, 6.608, 10.756], [5.979, 4.816, 6.343], [10.334, 9.829, 8.222], [5.356, 10.391, 7.512], [4.13, 4.898, 8.94], [1.809, 9.721, 6.599], [2.818, 5.75, 12.057], [2.524, 4.33, 11.288], [3.577, 0.885, 5.807], [9.326, 0.95, 10.21], [4.594, 4.056, 14.188], [10.198, 8.709, 12.035], [8.545, 7.534, 8.192], [7.928, 6.11, 21.53], [10.095, 7.136, 19.712], [2.676, 7.229, 21.827], [2.688, 9.682, 19.477], [8.218, 9.018, 18.238], [9.678, 1.978, 21.828], [1.359, 1.28, 17.453], [7.926, 8.636, 21.338], [9.726, 4.615, 19.886], [4.426, 4.645, 22.927], [4.418, 3.389, 21.344], [6.176, 8.602, 23.29], [2.676, 1.98, 21.828], [6.327, 6.517, 16.217], [6.178, 7.228, 21.822], [4.426, 9.894, 22.925], [2.679, 5.795, 23.357], [9.643, 0.948, 19.675], [6.144, 6.764, 19.705], [0.923, 8.636, 21.341], [7.749, 10.749, 19.217], [1.209, 5.199, 15.993], [4.344, 5.618, 19.276], [6.18, 5.794, 23.35], [0.924, 3.386, 21.346], [6.347, 9.094, 16.048], [8.041, 8.538, 14.927], [6.177, 1.978, 21.827], [9.677, 3.35, 23.298], [2.674, 8.602, 23.296], [6.176, 0.542, 23.353], [2.678, 0.544, 23.354], [4.426, 0.863, 21.534], [7.926, 3.386, 21.342], [5.919, 4.257, 19.144], [0.928, 5.429, 19.421], [7.853, 4.999, 19.567], [2.63, 3.015, 17.96], [4.429, 0.389, 19.178], [6.412, 3.925, 16.022], [9.49, 9.852, 15.283], [0.926, 9.891, 22.925], [7.927, 9.89, 22.923], [9.677, 0.541, 23.355], [6.167, 1.557, 19.746], [0.617, 9.338, 17.906], [9.108, 7.312, 16.11], [1.028, 0.396, 19.272], [6.766, 8.495, 13.392], [7.927, 0.861, 21.536], [6.423, 7.898, 17.945], [8.08, 5.251, 16.295], [9.676, 8.599, 23.293], [2.634, 8.294, 18.003], [2.61, 1.717, 19.651], [7.928, 4.644, 22.923], [4.017, 9.824, 17.446], [9.676, 5.793, 23.352], [5.956, 9.553, 19.118], [0.927, 4.642, 22.93], [4.377, 7.18, 17.788], [6.176, 3.353, 23.295], [2.362, 3.486, 15.734], [0.927, 0.859, 21.535], [0.929, 6.108, 21.536], [2.675, 3.353, 23.3], [9.679, 7.227, 21.823], [4.418, 8.638, 21.34], [2.324, 9.027, 15.789], [4.426, 6.112, 21.535], [9.876, 4.67, 15.62], [0.658, 6.411, 14.262], [7.446, 1.146, 17.531], [4.763, 5.315, 15.818], [5.012, 7.821, 11.431], [3.948, 4.619, 17.456], [2.631, 6.958, 19.656], [6.374, 2.786, 17.751], [0.823, 10.446, 15.856], [4.481, 1.962, 17.78], [6.01, 3.766, 12.812], [1.586, 1.067, 14.472], [4.128, 8.609, 13.676], [0.986, 4.192, 17.781], [3.013, 6.194, 15.133], [1.095, 6.724, 17.494], [8.127, 3.862, 17.902], [9.872, 4.992, 12.601], [2.736, 4.387, 19.58], [8.07, 6.406, 18.094], [4.423, 9.756, 15.497], [3.023, 2.41, 14.166], [2.446, 7.155, 13.366], [9.762, 7.811, 17.92], [4.416, 1.037, 14.789], [5.961, 5.378, 11.779]]}, "run_times": ["melt and quench of 2 cells with the learned potential PET-MAD, 64 runs (168 atoms): 4,384 to 7,392 s each on 4 vCPUs (AMD EPYC).", "r²SCAN relaxation, 128 runs (168 atoms): 112 to 1,447 s each on 16 vCPUs (AMD EPYC, Intel Xeon).", "HSE06 single point, 4 runs (168 atoms): 461 to 690 s each on 16 vCPUs (AMD EPYC, Intel Xeon)."]}